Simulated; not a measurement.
{"formula": "AgHgInF6", "space_group": "P4_2nm", "property": "spin–orbit splittings at the band edges", "method": {"name": "r²SCAN with spin–orbit coupling", "program": "dft", "known_error": "In our tests on 11 semiconductors with no atom heavier than tellurium, r²SCAN's split-off energies were typically 5% under the measured ones (in Carrier and Wei, arXiv:cond-mat/0403409), while its gaps are usually too narrow, and its spin splittings have had only one test against measurement (Sakano et al., arXiv:1205.3005)."}, "notes": ["The bands, and so the gap, were made self-consistent with spin–orbit coupling, with no atom moved.", "Coordinates of k are in the reciprocal axes of the conventional cell.", "The remaining notes are on the crystal's structure and ground state.", "r²SCAN puts Cu's and Ag's filled d levels too high, so such a compound's gap is typically 1 to 2 eV too narrow, and can close."], "structure": {"cell": {"a": 5.212, "c": 10.636}, "sites": [["Ag", "2a", 0, 0, 0], ["Hg", "2a", 0, 0, 0.3319], ["In", "2a", 0, 0, 0.6655], ["F", "4c", 0.1805, 0.1805, 0.5135], ["F", "4c", 0.1936, 0.1936, 0.8092], ["F", "4c", 0.2185, 0.2185, 0.1741]], "relaxed_in": "r²SCAN", "starting_structure": "a calculated one from the Alexandria database"}, "values": {"r²SCAN_gap_without_the_coupling_eV": 0.65, "r²SCAN_gap_with_the_coupling_eV": 0.59, "valence_top_at": "near k = (0.46, 0, 0)", "conduction_bottom_at": "Γ", "valence_spin_splitting_meV": 3, "conduction_spin_splitting_meV": 0, "conduction_spin_splitting_coefficient_α_eV_Å": "under 0.05"}, "ground_state": {"method": "r²SCAN", "program": "dft", "energy_above_hull_meV_per_atom": 36, "magnetic_order": "none"}, "notes_on_the_results": {"notes": ["Without the coupling, neither edge is a threefold level that lies clear of the other bands, so no split-off energy is given.", "Spins at the valence edge: the band's two branches lie 3.3 meV apart. The edge lies 0.050 Å⁻¹ from X, where time reversal makes them meet, and 3.6 meV higher than the band there. That is more than the splitting, so the edge has been moved by something else, and no linear coefficient describes it.", "Spins at the conduction edge: the band's two branches lie within 1 meV of each other. Near Γ they have no splitting that is linear in k, or one with a coefficient under 0.05 eV Å. The fit gives about 0.005, which is too small to be resolved here."]}, "run_times": {"this_property": ["r²SCAN+SOC single point with band energies (18 atoms, 75 k-points, with a search for the band edges over many further k-points): 69 s on 16 vCPUs (Intel Xeon)."]}}